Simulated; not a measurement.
{"formula": "Li2SiTe3", "space_group": "Cmc2_1", "property": "spin–orbit splittings at the band edges", "method": {"name": "r²SCAN with spin–orbit coupling", "program": "dft", "known_error": "In our tests on 11 semiconductors with no atom heavier than tellurium, r²SCAN's split-off energies were typically 5% under the measured ones (in Carrier and Wei, arXiv:cond-mat/0403409), while its gaps are usually too narrow, and its spin splittings have had only one test against measurement (Sakano et al., arXiv:1205.3005)."}, "notes": ["The bands, and so the gap, were made self-consistent with spin–orbit coupling, with no atom moved.", "Coordinates of k are in the reciprocal axes of the conventional cell.", "The remaining notes are on the crystal's structure and ground state.", "The gap in r²SCAN+rVV10 is typically 20 to 30% too narrow, by our tests.", "With spin–orbit coupling a gap in r²SCAN+rVV10 is usually too narrow, so it needn't be nearer the real one than the gap without."], "caution": "Some of these results are doubtful; see the notes after them.", "values": {"r²SCAN_gap_without_the_coupling_eV": 1.6, "r²SCAN_gap_with_the_coupling_eV": 1.42, "valence_top_at": "near k = (0, 0.04, 0)", "conduction_bottom_at": "near k = (0, 0.67, 0.32)", "valence_spin_splitting_meV": 18, "valence_spin_splitting_coefficient_α_eV_Å": 0.28, "conduction_spin_splitting_meV": 9}, "structure": {"cell": {"a": 13.208, "b": 7.658, "c": 6.964}, "sites": [["Li", "8b", 0.1647, 0.1488, 0], ["Si", "4a", 0, 0.3411, 0.4869], ["Te", "4a", 0, 0.3439, 0.8622], ["Te", "8b", 0.1574, 0.1937, 0.3881]], "relaxed_in": "r²SCAN+rVV10", "starting_structure": "a guess, made by putting other elements into another crystal's structure, and relaxing or resizing it with learned potentials"}, "ground_state": {"method": "r²SCAN+rVV10", "program": "dft", "energy_above_hull_meV_per_atom": 32, "magnetic_order": "none"}, "notes_on_the_results": {"notes": ["Without the coupling, the valence edge at Γ has three levels within 354 meV. With it, the second pair of levels there lies 255 meV lower than the first, and the third 730 meV lower. The closest fit to one threefold level has a split-off energy of 548 meV. That doesn't count as a value, since levels so far apart may be unrelated, and fit by chance.", "Without the coupling, the conduction edge isn't a threefold level that lies clear of the other bands, so it gets no split-off energy.", "Spins at the valence edge: the band's two branches lie 18 meV apart. The edge lies 0.034 Å⁻¹ from Γ, where time reversal makes them meet, and 4.8 meV higher than the band there. Near Γ they part by 2αk, with a linear coefficient α of 0.28 eV Å along [0 1 0], 0.10 along [1 0 0], and next to nothing at right angles to both. The spins keep mostly to one axis, along [1 0 0]. Their component along it makes up 92% of their squared length, with each direction of k weighted by its splitting squared. Rashba's pattern makes up 22% of the spins' squared length, with the same weights.", "Spins at the conduction edge: the band's two branches lie 8.9 meV apart. The edge is a valley away from the k-points at which time reversal makes them meet, so it has no linear coefficient."]}, "run_times": {"this_property": ["r²SCAN single point, 2 runs (12 atoms): 7 s (36 k-points) and 33 s (120 k-points) on 4 vCPUs (Intel Xeon).", "r²SCAN single point with band energies (12 atoms, 36 k-points, bands at 52 k-points): 8 s on 16 vCPUs (AMD EPYC).", "r²SCAN single point with band energies, 2 runs (12 atoms, 36 k-points): 17 s (bands at 30 k-points) and 24 s (bands at 37 k-points) on 4 vCPUs (Intel Xeon).", "r²SCAN+SOC single point with band energies (12 atoms, 36 k-points, with a search for the band edges over many further k-points): 49 s on 16 vCPUs (Intel Xeon).", "Together these used 21 vCPU-minutes."]}}